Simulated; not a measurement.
{"formula": "C6H8O4", "space_group": "P1", "property": "band gap", "method": {"name": "HSE06, without phonons or spin–orbit coupling, but for the values that name the coupling", "program": "dft", "known_error": "In our tests on crystals of molecules or rare-gas atoms, HSE06's gap was 2 to 4.6 eV narrower than our G₀W₀'s and 3.8 narrower than one measured band gap, though 0.3 above one edge of absorption."}, "notes": ["Coordinates of k are in the reciprocal axes of the conventional cell."], "values": {"band_gap_eV": 4.72, "gap_type": "indirect", "valence_top_at": "zone-boundary point k = (0.5, 0, 0.5)", "conduction_bottom_at": "Γ", "least_direct_gap_eV": 4.92, "least_direct_gap_at": "zone-boundary point k = (0, 0, 0.5)", "band_gap_with_spin_orbit_eV": 4.72}, "structure": {"cell": {"a": 4.378, "b": 4.568, "c": 8.14, "alpha": 76.91, "beta": 76.28, "gamma": 83.24}, "sites": [["C", "1a", 0, 0, 0], ["C", "1a", 0.0296, 0.6676, 0.5794], ["C", "1a", 0.1025, 0.7516, 0.1395], ["C", "1a", 0.1661, 0.8727, 0.2879], ["C", "1a", 0.2355, 0.6337, 0.4338], ["C", "1a", 0.8161, 0.9296, 0.5378], ["H", "1a", 0.3434, 0.4577, 0.0101], ["H", "1a", 0.3563, 1.0268, 0.2362], ["H", "1a", 0.3926, 0.1144, 0.8319], ["H", "1a", 0.426, 0.4615, 0.4195], ["H", "1a", 0.7923, 0.131, 0.056], ["H", "1a", 0.9122, 0.5972, 0.1916], ["H", "1a", 0.9359, 0.8963, 0.9052], ["H", "1a", 1.0174, 0.5326, 0.708], ["O", "1a", 0.2377, 0.2045, 0.9173], ["O", "1a", 0.3907, 0.5993, 0.0741], ["O", "1a", 0.599, 0.0491, 0.6287], ["O", "1a", 0.8924, 0.0432, 0.3643]], "relaxed_in": "r²SCAN+rVV10", "starting_structure": "a measured one from the Crystallography Open Database"}, "ground_state": {"method": "r²SCAN+rVV10", "program": "dft", "energy_above_hull_meV_per_atom": 238, "band_gap_eV": 3.46, "magnetic_order": "none"}, "notes_on_the_results": {"notes": ["Spin–orbit coupling doesn't change the gap in r²SCAN on this structure, and so is taken not to change HSE06's.", "The remaining notes are on the crystal's structure and ground state.", "Its volume ends 7% smaller than in the measured structure from which it began. The calculation leaves out thermal and zero-point expansion.", "Another structure of this formula, a measured one (COD 2016736) in space group P2_1/c, made of separate C₆H₈O₄ molecules whose atoms are bonded differently, lies 70 meV per atom below the crystal."]}, "run_times": {"this_property": ["HSE06 single point with band energies (18 atoms, 40 k-points, bands at 4 k-points): 7 s on 16 vCPUs (AMD EPYC).", "r²SCAN single point (18 atoms, 80 k-points): 13 s on 4 vCPUs (Intel Xeon).", "r²SCAN single point (18 atoms, 280 k-points): 15 s on 16 vCPUs (Intel Xeon).", "r²SCAN single point with band energies (18 atoms, 80 k-points, bands at 197 k-points): 22 s on 16 vCPUs (Intel Xeon).", "r²SCAN single point with band energies (18 atoms, 80 k-points, bands at 21 k-points): 19 s on 4 vCPUs (Intel Xeon).", "r²SCAN+SOC single point with band energies (18 atoms, 80 k-points, with a search for the band edges over many further k-points): 36 s on 16 vCPUs (Intel Xeon).", "Together these used 23 vCPU-minutes.", "Of these, the runs added for a study of the band edges with spin–orbit coupling (methods run: r²SCAN, r²SCAN+SOC) used 22 vCPU-minutes.", "A calculation may also rest on runs that weren't added for it."]}}